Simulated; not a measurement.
{"formula": "SrPdSb", "space_group": "I4_1md", "property": "relaxed structure and formation energy", "method": {"name": "r²SCAN+rVV10", "program": "dft"}, "notes": ["A learned potential took the relaxation's first steps, and DFT finished it. No distortion of lower symmetry was looked for, except any that an order of spins or orbitals brings, so the crystal may be unstable against one.", "The values with spin–orbit coupling rest on a further run, with no atom moved. All the others leave it out.", "The hull is built from a list of measured and predicted phases of these elements, in the same method. Most of those were relaxed by a learned potential and then loosely by DFT, which in a few left the potential's cell as it was.", "In our tests the cohesive energies of 22 transition metals missed by 0.4 eV per atom on average, and a compound carries its elements' errors in proportion.", "The states at the Fermi level are averaged over about 0.1 eV.", "The formation energy is relative to fcc Sr (ferromagnetic in r²SCAN+rVV10, unlike the real metal; the moments lower that metal by about 8 meV per Sr atom), fcc Pd (ferromagnetic in r²SCAN+rVV10, unlike the real metal; the moments lower that metal by about 10 meV per Pd atom) and rhombohedral Sb."], "caution": "Some of these results are doubtful; see the notes after them.", "values": {"formation_energy_eV_per_atom": -1.003, "energy_above_hull_meV_per_atom": 0, "cohesive_energy_eV_per_atom": 4.06, "band_gap_eV": 0.0, "states_at_fermi_level_per_eV_per_atom": 0.37, "unenhanced_sommerfeld_coefficient_mJ_per_K2_per_mol_of_atoms": 0.88, "density_g_per_cm3": 6.54, "volume_Å3_per_atom": 26.71, "magnetic_order": "none", "formation_energy_with_spin_orbit_eV_per_atom": -1.0, "band_gap_with_spin_orbit_eV": 0.0, "states_at_fermi_level_with_spin_orbit_per_eV_per_atom": 0.38, "dimensions_of_bonding": 3, "is_polar": true, "nearest_neighbours_Å": {"Pd–Sb": 2.62, "Sr–Pd": 3.44}, "neighbours": {"Sr": "6 Pd (4 at 3.44 and 2 at 3.48 Å) and 6 Sb (4 at 3.44 and 2 at 3.47 Å)", "Pd": "3 Sb at 2.62 Å and 6 Sr (4 at 3.44 and 2 at 3.48 Å)", "Sb": "3 Pd at 2.62 Å and 6 Sr (4 at 3.44 and 2 at 3.47 Å)"}, "lowest_mixture_of_other_formulas": [{"formula": "Sr3Pd4Sb4", "space_group": "Immm", "share_of_atoms": 0.524, "formation_energy_eV_per_atom": -0.922, "structure_is_from": "Alexandria"}, {"formula": "Sr3PdSb2", "space_group": "Pnma", "share_of_atoms": 0.286, "formation_energy_eV_per_atom": -1.148, "structure_is_from": "Alexandria"}, {"formula": "SrPd2Sb", "space_group": "Pna2_1", "share_of_atoms": 0.191, "formation_energy_eV_per_atom": -0.847, "structure_is_by_analogy": true}], "energy_above_that_mixture_meV_per_atom": -30}, "structure": {"cell": {"a": 4.499, "c": 15.838}, "sites": [["Sr", "4a", 0, 0, 0], ["Pd", "4a", 0, 0, 0.4178], ["Sb", "4a", 0, 0, 0.583]], "relaxed_in": "r²SCAN+rVV10", "before_relaxation": {"source": "a calculated one from the Alexandria database", "space_group": "I4_1md", "cell": {"a": 4.552, "c": 15.98}, "sites": [["Sr", "4a", 0, 0, 0], ["Pd", "4a", 0, 0, 0.4181], ["Sb", "4a", 0, 0, 0.5834]]}}, "notes_on_the_results": {"notes": ["Another structure of this formula, one built by analogy with a form of SrPtSb, in space group P-6m2, lies 3 meV per atom above the crystal, which counts as a tie, and has nearly the same volume.", "No lower state came from starting with parallel spins."], "on_the_method": {"known_error": "On compounds with a large volume per atom in our tests, it missed measured formation enthalpies by 0.06 eV per atom and volumes by 1.7% on average. Its competing phases and elements may have used any of our builds. Put on one zero, their energies agreed within 0.13 meV per atom in nine of ten, but about one magnetic run in fifty ended in another state."}}, "run_times": {"relaxation_and_ground_state": ["The learned potential PET-MAD, first guess at the structure, which DFT may not use (6 atoms): 12 s on 4 vCPUs (AMD EPYC).", "r²SCAN+rVV10 single point, 5 runs (6 atoms): from 14 s (243 k-points, light settings) to 28 s (576 k-points) on 4 vCPUs (Intel Xeon), summing to 1.7 min.", "r²SCAN+rVV10 relaxation (6 atoms, 243 k-points, 5 steps): 26 s on 4 vCPUs (Intel Xeon).", "r²SCAN+rVV10 single point with band energies (6 atoms, 288 k-points, bands at 172 k-points): 6 s on 16 vCPUs (AMD EPYC).", "r²SCAN+rVV10 single point with density of states (6 atoms, 147 k-points, 1,176-point k-mesh for the density of states): 28 s on 4 vCPUs (Intel Xeon).", "r²SCAN+rVV10+SOC single point with density of states (6 atoms, 147 k-points, 1,176-point k-mesh for the density of states): 17 s on 16 vCPUs (AMD EPYC).", "Together these used 17 vCPU-minutes."]}}